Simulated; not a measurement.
{"formula": "SrRh2Bi2", "space_group": "P2_1/m", "property": "optical response and colour of a metal", "method": {"name": "r²SCAN", "program": "dft", "known_error": "In our tests on 21 metals, its reflectance near 633 nm missed the measured one by 4 percentage points in the median, but by 19 to 28 in copper, TiN and AuAl₂, and in an earlier test by 38 in VN."}, "notes": ["The spectrum is that of independent particles, without local fields or spin–orbit coupling. The free electrons' damping isn't calculated, but taken as 0.1 eV. The transitions between bands are smeared by 0.1 eV, and their lifetimes, which would smooth peaks and dips, are left out.", "A reflectance is a flat surface's at normal incidence, and the colour is that of its mirror reflection in daylight. They and ε are means over polarisations. The film is free-standing and has that mean ε, and the sunlight is AM1.5G. The sphere is far smaller than the wavelength, and a value for a range is a mean over photon energy.", "The lowest plasmon is taken as the first energy at which ε₁ rises through zero with an ε₂ under 2, or under 5 if that zero is sharp. The strongest peak of energy loss can lie far higher. Over 8 eV ε₁ often grazes zero, so the plasmon can be many eV wide, and another zero could have counted. Its energy hasn't been tested against measurement."], "caution": "The crystal's structure or ground state is in some doubt; see the notes after the results.", "structure": {"cell": {"a": 4.863, "b": 4.756, "c": 10.468, "beta": 92.34}, "sites": [["Sr", "2e", 0.2378, 0.25, 0.2436], ["Rh", "2e", 0.2644, 0.25, 0.6254], ["Rh", "2e", 0.8109, 0.25, 0.004], ["Bi", "2e", 0.2899, 0.25, 0.8824], ["Bi", "2e", 0.7528, 0.25, 0.5027]], "relaxed_in": "r²SCAN", "starting_structure": "a calculated one from the Alexandria database"}, "values": {"unscreened_plasma_energy_of_free_electrons_eV": 3.58, "least_unscreened_plasma_energy_over_polarisations_eV": 2.22, "polarisation_of_plasmon_and_onset": "in the direction in which the crystal conducts best", "lowest_plasmon_eV": 11.39, "interband_onset_eV": null, "reflectance_percent": {"450 nm": 36, "550 nm": 50, "633 nm": 54, "650 nm": 55}, "permittivity_at_633_nm": {"ε1": -4.0, "ε2": 13}, "interband_ε2": {"0.5 eV": 65, "0.75 eV": 48, "1 eV": 33, "1.25 eV": 25, "1.5 eV": 16, "2 eV": 12, "3 eV": 7.1, "5 eV": 7.6}, "plasmonic_quality_−ε1/ε2_at_633_nm": 0.32, "colour_CIELAB": {"L*": 76, "a*": 0, "b*": 15, "C*": 15}, "sunlight_absorbed_by_an_opaque_piece_percent": 43, "daylight_through_a_10_nm_film_percent": 40, "width_of_hyperbolic_range_eV": 0.0, "absorption_of_a_small_sphere_in_water_um2_per_um3": {"400 to 700 nm": 26, "700 to 1350 nm": 6.6}, "mean_interband_ε2_from_800_to_2500_nm": 36}, "ground_state": {"method": "r²SCAN", "program": "dft", "energy_above_hull_meV_per_atom": 11, "magnetic_order": "none"}, "notes_on_the_results": {"notes": ["The free electrons' plasma energy is 3.58 eV (4.4 along b, 3.8 along a and 2.2 perpendicular to the ab plane). The plasmon is given for light polarised in the direction in which the crystal conducts best. That polarisation's ε₁ first rises through zero at 2.50 eV, but with an ε₂ of 7.3 that is too damped to count as a plasmon. The lowest zero that is sharp, or has little loss, is the plasmon at 11.39 eV.", "Up to 8 eV, the mean ε₂ of the transitions between bands has local peaks of 8.7 at 4.3 eV and 7.0 at 6.6 eV. For light polarised in the direction in which the crystal conducts best, the ε₂ of the transitions between bands is already over 1 at 0.3 eV, the lowest energy that is looked at, so no onset is given. A clear window, in which it stays under 1 just above the plasmon, is looked for only where the plasmon lies under 5 eV.", "At 633 nm, depending on the polarisation, the reflectance runs from 51 to 59%, a contrast of 8 points.", "The absorption of a small sphere of it in water has no strong, clear peak between 0.5 and 5 eV, but rises to 56 μm² per μm³ by 5 eV. The sphere's plasmon needs ε₁ near −3.5 and a small ε₂.", "From 5.48 eV to 6.73 eV, ε₁ is negative for one polarisation and positive for another, and that is the widest of several such stretches. But to count as hyperbolic it has to be larger in size than ε₂ in both, and no such range is 0.05 eV wide. Within that stretch it comes nearest at 6.50 eV, where ε is −0.84 + 6.9i along b and 0.82 + 6.9i at 12° from c.", "The remaining notes are on the crystal's structure and ground state.", "Learned potentials relaxed some other structures of this formula and put them higher, and DFT didn't calculate them, so one may still be lower."]}, "run_times": {"this_property": ["r²SCAN single point with independent-particle optics (10 atoms, 252 k-points, 126-point k-mesh for the optics, 175 bands, k·p interpolation between the k-points): 54 s on 16 vCPUs (AMD EPYC)."]}}